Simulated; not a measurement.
{"formula": "CsPaH2Cl8", "space_group": "P-1", "property": "effective masses", "method": {"name": "r²SCAN+rVV10 without spin–orbit coupling or phonons, as the bare bands' conductivity masses, averaged over each edge's carriers at 300 K", "program": "The DFT code and BoltzTraP2 26.3.1"}, "notes": ["A carrier's mass is the harmonic mean over directions.", "The distance to the next band is the least at one k-point, among the states within 0.1 eV of the edge.", "A density-of-states mass gives the effective density of states at 300 K, and can lie under the conductivity mass where a band isn't parabolic.", "Values are capped at 50 mₑ. A heavier mass is only rough, and the interpolation's noise can make it far too light.", "In reality an actinide's 5f bands are much changed by spin–orbit coupling and by correlation, which are left out, so the figures for any edge that is made of them are only a rough guide.", "Coordinates of k are in the reciprocal axes of the conventional cell.", "The remaining notes are on the crystal's structure and ground state.", "Few compounds of Pa have been made, so a missing competing phase is likelier than usual.", "Where empty 5f levels set the gap, that in r²SCAN+rVV10 can be far narrower than a hybrid functional's, and we haven't tested it against measurement.", "With spin–orbit coupling a gap in r²SCAN+rVV10 is usually too narrow, so it needn't be nearer the real one than the gap without."], "caution": "Some of these results are doubtful; see the notes after them.", "values": {"electron_mass_mₑ": "over 50", "electron_masses_by_direction_mₑ": {"at 8° from b": "over 50", "at 15° from [101]": "over 50", "at 13° from [10−1]": "over 50"}, "electron_density_of_states_mass_mₑ": 29, "effective_density_of_conduction_states_at_300_K_per_cm3": 4e+21, "conduction_bottom_at": "zone-boundary point k = (0.5, −0.5, 0)", "distance_to_the_next_conduction_band_eV": 0.26, "hole_mass_mₑ": 5.9, "hole_masses_by_direction_mₑ": {"at 5° from b": 3.9, "at 11° from a": 5.7, "at 10° from the normal to the ab plane": 14}, "hole_density_of_states_mass_mₑ": 8.8, "effective_density_of_valence_states_at_300_K_per_cm3": 6.6e+20, "valence_top_at": "near k = (0.13, 0.41, 0.45)", "distance_to_the_next_valence_band_eV": 0.0}, "structure": {"cell": {"a": 6.46, "b": 6.364, "c": 8.215, "alpha": 81.78, "beta": 104.48, "gamma": 98.45}, "sites": [["Cs", "1a", 0, 0, 0], ["Pa", "1f", 0.5, 0, 0.5], ["H", "2i", 0.1629, 0.589, 0.7302], ["Cl", "2i", 0.2207, 0.5487, 0.8931], ["Cl", "2i", 0.3239, 0.3175, 0.3268], ["Cl", "2i", 0.1293, 0.7758, 0.4516], ["Cl", "2i", 0.5509, 0.8893, 0.2273]], "relaxed_in": "r²SCAN+rVV10", "starting_structure": "a calculated one from the Alexandria database"}, "ground_state": {"method": "r²SCAN+rVV10", "program": "dft", "energy_above_hull_meV_per_atom": 8, "magnetic_order": "none"}, "notes_on_the_results": {"notes": ["The conduction band comes within 0.02 eV of its bottom at a point near k = (0.13, 0.41, 0.45) too.", "Electrons, whose edge lies at the zone-boundary point k = (0.5, −0.5, 0): 430 mₑ at 8° from b, 490 at 15° from [101] and 2000 at 13° from [10−1], with a harmonic mean of 620. Their band comes within 0.02 eV of that edge at a point near k = (0.13, 0.41, 0.45), where the gap counts as direct. Their density-of-states mass, with all bands and valleys, is 29.2 mₑ. At the edge's own wavevector, the next band lies 0.33 eV higher. Among the states within 0.1 eV of the edge, that vertical distance falls to about 0.26 eV.", "The remaining notes are on the crystal's structure and ground state.", "The crystal's relaxation moved far from the starting structure.", "The crystal's strongest bonds, judged by their lengths, formed chains before its relaxation, and now form a three-dimensional network."], "on_the_method": {"known_error": "We have no test on bands as narrow as its electrons' and holes', whose masses depend strongly on the functional, and whose real carriers often hop as small polarons."}}, "run_times": {"this_property": ["r²SCAN+rVV10 single point with band energies, 5 runs (12 atoms, 32 k-points): from 8 s (bands at 99 k-points) to 15 s (bands at 154 k-points) on 16 vCPUs, summing to 54 s.", "r²SCAN+rVV10 single point with band energies (12 atoms, 32 k-points, bands at 1 k-point): 18 s on 4 vCPUs (Intel Xeon).", "BoltzTraP2, band interpolation and Boltzmann transport (12 atoms, 10 bands, 522 irreducible k-points): 10 s on 4 vCPUs (Intel Xeon).", "Together these used 16 vCPU-minutes."]}}